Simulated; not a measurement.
{"formula": "As2Se3", "space_group": "P2_1/c", "property": "a dopant's or impurity's charge states, levels and formation energy", "of": {"defect": "I on Se's site", "site": ["Se", "4e", 0.3178, 0.0911, 0.3468]}, "series": ["Guests on Se's site in As2Se3 (P2_1/c)", "I on Se's site in different crystals"], "results": {"r²SCAN+rVV10": {"method": {"name": "r²SCAN+rVV10 supercell at one k-point, searched from several starting structures in PBEsol, corrected for its size, and set against HSE06's band edges, with the energies of the states that are stable or nearly so from a larger supercell of 120 atoms at four k-points", "program": "VASP 6.6.1 for the supercells and the alignment of the band edges, and our DFT code for the host's permittivities, gap in HSE06 and competing phases, with our own scripts for the search, the relaxations and the size correction", "known_error": "As it's run here, 16 levels of single donors were 0.12 eV from measured ones on average, or 39% of their mean depth. It gave no value for 4 more, which may be the harder ones. The tests of the method as it's run here weren't blind: the calculation, and our rules for which values count, were refined after results on those cases had been seen, though nothing was fitted to them. With earlier builds and no larger supercell, a blind test missed our pass mark on 20 donors, whose depths were 0.15 eV from measured ones on average (75% of the mean depth). Formation energies were checked only for 8 interstitial 3d metals in Si, and were 0.43 eV (16%) from measured ones on average, and mostly too low.", "formation_energies": "They are VASP's, all lowered by 0.01 eV, which is our DFT code's difference from it on single points at a charge of +1, each with its own elements. That is because VASP's PAW files here are lighter."}, "values": {"host_band_gap_in_HSE06_eV": 2.0, "stable_charges": [1, 0], "further_charges_may_be_stable": true, "transition_levels": [{"charges": "+1/0", "above_valence_band_eV": 1.08, "below_conduction_band_eV": 0.92}], "formation_energy_with_fermi_level_at_valence_band_top_eV": {"+1": 0.68, "0": 1.77}, "formation_energy_with_fermi_level_in_mid_gap_eV": 1.68, "growth_for_these_energies": {"favours_the_defect": "most", "chemical_potentials_from_elements_at_0_K_eV": {"I": -1.06, "Se": -0.23}, "in_equilibrium_with": ["elemental As", "I₂ gas at 1000 K and 1 bar"]}, "unpaired_electrons": {"+1": 0, "0": 1}, "capture_of_a_carrier": {"check_of_the_relaxation_energy": {"method": "r²SCAN+rVV10 in VASP, on its own structures, corrected for each cell's size", "in_the_first_supercell_at_one_k_point_eV": 0.37, "in_120_atoms_with_four_k_points_eV": 0.38}, "charge_before": 0, "captures": "hole", "zero_phonon_line_eV": 1.08, "relaxation_energy_eV": 0.37, "mean_phonon_energy_meV": 11, "huang_rhys_factor": 33.4, "classical_barrier_to_nonradiative_capture_eV": 0.34, "emission_peak_if_radiative_eV": 0.71, "emission_width_at_300_K_eV": 0.33}}, "bader_charges": {"method": "Bader's partition of r²SCAN+rVV10's density in our DFT code, on VASP's structures and spins, in units of e. They are usually much smaller than formal charges.", "by_the_cell's_charge": {"+1": {"guest": -0.15, "atom_that_it_replaces": -0.39, "nearest_neighbours": [{"element": "As", "count": 2, "mean_charge": 0.56, "in_the_perfect_crystal": 0.54}]}, "0": {"guest": -0.23, "atom_that_it_replaces": -0.39, "nearest_neighbours": [{"element": "As", "count": 2, "mean_charge": 0.48, "in_the_perfect_crystal": 0.54}]}}}, "second_code": {"method": "Our DFT code repeated the stable states in r²SCAN+rVV10 as single points on VASP's structures and spins, with its own PAW files and its own energies of the elements. It then searched each for a lower electronic state, with the spin free and the atoms held. The structures, the band edges, any change in a larger supercell and any hydrogen-like estimate are taken from the first calculation, so those aren't checked.", "levels_above_valence_band": {"(+1/0)": {"VASP_eV": 1.08, "dft_eV": 1.09, "difference_as_percent_of_the_gap": 0.2}}, "formation_energy_from_the_elements_in_mid_gap": {"VASP_eV": 0.86, "dft_eV": 0.85, "difference_as_percent": -0.7}, "search_by_charge": {"+1": "It found no state more than 0.05 eV lower.", "0": "It found no state more than 0.05 eV lower."}}, "g0w0": {"method": "Our DFT code ran G₀W₀ from r²SCAN, without spin–orbit coupling, on the host's own cell, with a k-mesh of 4×2×2, and on the defect's closed shells, with the supercell's 60 sites and one k-point. A closed shell's quasiparticle gives the level with the atoms held, and our own code corrects that for the cell's size, taking its charge as a point. VASP's energy of the relaxation that follows is added where an electron leaves, and subtracted where one arrives. A level that takes several electrons at once is the mean of its steps. These levels weren't converged in the cell's size or checked against measurements, and a d or f level can depend strongly on the functional from which G₀W₀ starts.", "host's_gap_eV": 2.13, "levels": {"(+1/0)": {"r²SCAN+rVV10's_level_as_percent_of_HSE06's_gap": 54, "G₀W₀'s_level_above_its_valence_band_eV": 1.24, "as_percent_of_its_gap": 58, "steps": [{"from_charge": 1, "to_charge": 0, "G₀W₀'s_level_with_the_atoms_held_eV": 1.69, "r²SCAN+rVV10's_relaxation_energy_eV": 0.45}]}}}}, "HSE06": {"method": {"name": "HSE06 supercell at one k-point, with the atoms relaxed from where r²SCAN+rVV10 left them after a search in PBEsol, and corrected for its size, with r²SCAN+rVV10's changes of energy in a larger supercell of 120 atoms at four k-points", "program": "Our DFT code, after the semilocal runs in VASP 6.6.1, with our own scripts for the search, the relaxations and the size correction", "known_error": "As it's run here, 19 levels of single donors were 0.10 eV from measured ones on average, or 32% of their mean depth. It gave no value for 1 more, which may be the harder ones. The tests of the method as it's run here weren't blind: the calculation, and our rules for which values count, were refined after results on those cases had been seen, though nothing was fitted to them. With an earlier build of VASP, no larger supercell and the atoms held, a blind test missed our pass mark on 20 donors, whose depths were 0.13 eV from measured ones on average (59% of the mean depth)."}, "values": {"host_band_gap_eV": 2.04, "stable_charges": [1, 0, -1], "further_charges_may_be_stable": true, "transition_levels": [{"charges": "+1/0", "above_valence_band_eV": 1.16, "below_conduction_band_eV": 0.87}, {"charges": "0/-1", "above_valence_band_eV": 1.71, "below_conduction_band_eV": 0.32}], "capture_of_a_carrier": {"check_of_the_relaxation_energy": {"method": "r²SCAN+rVV10 in VASP, on its own structures, corrected for each cell's size", "in_the_first_supercell_at_one_k_point_eV": 0.37, "in_120_atoms_with_four_k_points_eV": 0.38}, "charge_before": 0, "captures": "hole", "zero_phonon_line_eV": 1.16, "relaxation_energy_eV": 0.46, "mean_phonon_energy_meV": 11, "huang_rhys_factor": 40.8, "classical_barrier_to_nonradiative_capture_eV": 0.27, "emission_peak_if_radiative_eV": 0.71, "emission_width_at_300_K_eV": 0.36}}}, "DD-RSH-CAM": {"method": {"name": "DD-RSH-CAM supercell at one k-point, with the atoms relaxed from where r²SCAN+rVV10 left them after a search in PBEsol, and corrected for its size, with r²SCAN+rVV10's changes of energy in a larger supercell of 120 atoms at four k-points", "program": "Our DFT code, after the semilocal runs in VASP 6.6.1, with our own scripts for the search, the relaxations and the size correction", "known_error": "As it's run here, 20 levels of single donors were 0.15 eV from measured ones on average, or 50% of their mean depth, and mostly too deep. The tests of the method as it's run here weren't blind: the calculation, and our rules for which values count, were refined after results on those cases had been seen, though nothing was fitted to them. With an earlier build of VASP, no larger supercell and the atoms held, a blind test missed our pass mark on 17 donors, whose depths were 0.19 eV from measured ones on average (79% of the mean depth)."}, "values": {"host_band_gap_eV": 2.16, "stable_charges": [1, 0, -1], "further_charges_may_be_stable": true, "transition_levels": [{"charges": "+1/0", "above_valence_band_eV": 1.23, "below_conduction_band_eV": 0.93}, {"charges": "0/-1", "above_valence_band_eV": 1.77, "below_conduction_band_eV": 0.39}], "capture_of_a_carrier": {"check_of_the_relaxation_energy": {"method": "r²SCAN+rVV10 in VASP, on its own structures, corrected for each cell's size", "in_the_first_supercell_at_one_k_point_eV": 0.37, "in_120_atoms_with_four_k_points_eV": 0.38}, "charge_before": 0, "captures": "hole", "zero_phonon_line_eV": 1.23, "relaxation_energy_eV": 0.44, "mean_phonon_energy_meV": 11, "huang_rhys_factor": 39.8, "classical_barrier_to_nonradiative_capture_eV": 0.35, "emission_peak_if_radiative_eV": 0.79, "emission_width_at_300_K_eV": 0.36}}}}, "agreement": "The functionals r²SCAN+rVV10, HSE06 and DD-RSH-CAM agree that this defect can turn positive (a donor level), but not on whether it can also turn negative (an acceptor level): in r²SCAN+rVV10 it is stable at a charge of +1 and 0; in HSE06 and DD-RSH-CAM at +1, 0 and −1. A level counts here however deep it is, and needn't dope the crystal. Further charges may be stable in each. Of the levels that can be compared, (+1/0) differs most: r²SCAN+rVV10, HSE06 and DD-RSH-CAM put it 54%, 57% and 57% of the way up their gaps, and differ by 3% of the gap. These results aren't independent: the hybrids start from r²SCAN+rVV10's structures and spins, or from each other's, and try no other charge, and r²SCAN+rVV10 takes HSE06's band edges.", "formation_energy_from_the_elements_in_mid_gap": {"about": "The guest comes from its element at 0 K, and any atom that it replaces returns to its own, so no compound limits their chemical potentials. The Fermi level is in the middle of HSE06's gap, and each method has its own lowest charge there. The elements have r²SCAN's structures and magnetic orders in each method, but for weak moments and moves worth under 0.05 eV, and any change that r²SCAN found in a larger supercell is added in each. Unless it's noted otherwise, the r²SCAN and rev-vdW-DF2 values are VASP's, shifted by our DFT code's difference from it on single points in r²SCAN. The HSE06 value comes from the same code and supercells as its levels, with no dispersion forces. The rev-vdW-DF2 value comes from single points in VASP on r²SCAN's structures and spins, at each charge within 0.5 eV of the lowest in r²SCAN. HSE06's and rev-vdW-DF2's formation energies haven't been checked against measurements.", "r²SCAN+rVV10": {"program": "VASP, shifted towards our DFT code", "charge": 1, "energy_eV": 0.85}, "HSE06": {"program": "our DFT code", "charge": 1, "energy_eV": 0.93, "by_charge_with_fermi_level_at_valence_band_top_eV": {"+1": -0.09, "0": 1.07, "−1": 2.79}}, "rev-vdW-DF2": {"program": "VASP, shifted towards our DFT code", "charge": 1, "energy_eV": 0.63}, "agreement": {"on_the_sign": "they agree", "spread_eV": 0.3, "spread_as_percent_of_the_mean_size": 37}}, "explaining_quantities": {"about": "These are for the first supercell, and the charges that came out stable, except those whose energy is only an estimate. Each functional relaxes from the last one's structure, and stops once it's predicted to gain under 8 meV more (16 in r²SCAN, after its first step), so distances may be a few hundredths of an Å off its own minimum, or still the last one's. One k-point can split bonds that should be equal, by as much as 6% for a soft centre in a narrow gap, and so a splitting of that size doesn't show a real distortion. A guest's move off its site may be false too. Orbitals are Kohn–Sham ones at the supercell's one k-point, which misses the band edges, and count from that functional's own valence-band top with no correction for the cell's charge, so they aren't transition levels. The nearest atoms needn't all be bonded.", "host_band_edges_on_r²SCAN+rVV10's_structure_with_the_mean_potentials_aligned": {"r²SCAN+rVV10": {"valence_band_top_eV": 0.0, "conduction_band_bottom_eV": 1.48}, "HSE06": {"valence_band_top_eV": -0.25, "conduction_band_bottom_eV": 1.75}}, "host_static_permittivity_in_r²SCAN_principal_values": [7.4, 12.0, 14.9], "r²SCAN+rVV10": {"moments_and_shares": "within VASP's atomic spheres", "nearest_atoms_of_the_replaced_atom_Å": {"As": [2.42, 2.44]}, "by_charge": {"+1": {"nearest_atoms_Å": {"As": [2.67, 3.08]}, "guest_off_its_site_Å": 0.19, "largest_move_of_a_host_atom_Å": 0.64, "the_cell's_moment_μB": 0, "highest_filled_orbital": {"eV": -0.13, "percent_on_the_guest": 0}, "lowest_empty_orbital": {"eV": 1.36, "percent_on_the_guest": 13}}, "0": {"nearest_atoms_Å": {"As": [2.68, 3.24]}, "guest_off_its_site_Å": 0.35, "largest_move_of_a_host_atom_Å": 0.48, "the_cell's_moment_μB": 1, "moment_on_the_guest_μB": 0.06, "highest_filled_orbital": {"eV": 0.67, "percent_on_the_guest": 12}, "lowest_empty_orbital": {"eV": 1.31, "percent_on_the_guest": 8}}}}, "HSE06": {"moments_and_shares": "Hirshfeld's and Voronoi's, in our DFT code", "nearest_atoms_of_the_replaced_atom_Å": {"As": [2.4, 2.42]}, "by_charge": {"+1": {"nearest_atoms_Å": {"As": [2.64, 3.05]}, "guest_off_its_site_Å": 0.19, "largest_move_of_a_host_atom_Å": 0.63, "the_cell's_moment_μB": 0, "highest_filled_orbital": {"eV": -0.14, "percent_on_the_guest": 0}, "lowest_empty_orbital": {"eV": 1.86, "percent_on_the_guest": 7}}, "0": {"nearest_atoms_Å": {"As": [2.65, 3.24]}, "guest_off_its_site_Å": 0.39, "largest_move_of_a_host_atom_Å": 0.46, "the_cell's_moment_μB": 1, "moment_on_the_guest_μB": 0.1, "highest_filled_orbital": {"eV": 0.75, "percent_on_the_guest": 11}, "lowest_empty_orbital": {"eV": 1.83, "percent_on_the_guest": 7}}, "-1": {"nearest_atoms_Å": {"As": [2.63, 3.35]}, "guest_off_its_site_Å": 0.46, "largest_move_of_a_host_atom_Å": 0.53, "the_cell's_moment_μB": 0, "highest_filled_orbital": {"eV": 1.21, "percent_on_the_guest": 6}, "lowest_empty_orbital": {"eV": 2.09, "percent_on_the_guest": 1}}}}, "DD-RSH-CAM": {"moments_and_shares": "Hirshfeld's and Voronoi's, in our DFT code", "nearest_atoms_of_the_replaced_atom_Å": {"As": [2.4, 2.42]}, "by_charge": {"+1": {"nearest_atoms_Å": {"As": [2.64, 3.04]}, "guest_off_its_site_Å": 0.19, "largest_move_of_a_host_atom_Å": 0.63, "the_cell's_moment_μB": 0, "highest_filled_orbital": {"eV": -0.15, "percent_on_the_guest": 0}, "lowest_empty_orbital": {"eV": 2.0, "percent_on_the_guest": 8}}, "0": {"nearest_atoms_Å": {"As": [2.66, 3.24]}, "guest_off_its_site_Å": 0.39, "largest_move_of_a_host_atom_Å": 0.46, "the_cell's_moment_μB": 1, "moment_on_the_guest_μB": 0.11, "highest_filled_orbital": {"eV": 0.75, "percent_on_the_guest": 11}, "lowest_empty_orbital": {"eV": 1.96, "percent_on_the_guest": 7}}, "-1": {"nearest_atoms_Å": {"As": [2.64, 3.34]}, "guest_off_its_site_Å": 0.46, "largest_move_of_a_host_atom_Å": 0.53, "the_cell's_moment_μB": 0, "highest_filled_orbital": {"eV": 1.2, "percent_on_the_guest": 6}, "lowest_empty_orbital": {"eV": 2.22, "percent_on_the_guest": 1}}}}}, "structure": {"host": {"relaxed_in": "r²SCAN+rVV10", "relaxed_by": "our DFT code", "cell": {"a": 4.322, "b": 9.996, "c": 12.807, "beta": 109.2}, "sites": [["As", "4e", 0.108, 0.1757, 0.4892], ["As", "4e", 0.3747, 0.1973, 0.7645], ["Se", "4e", 0.1281, 0.6193, 0.5974], ["Se", "4e", 0.3178, 0.0911, 0.3468], ["Se", "4e", 0.4401, 0.702, 0.3782]], "starting_structure": "a measured one from the Crystallography Open Database"}, "defect_in_r²SCAN+rVV10": {"supercell_vectors_Å": [[0.0, 9.996, 0.0], [0.104, 0.0, 12.094], [12.967, 0.0, 0.006]], "the_16_nearest_atoms_from_the_guest_by_charge_Å": {"+1": [["As", 0.78, 2.32, -1.07], ["As", -1.93, 1.33, 2.0], ["As", 1.85, -2.77, -1.34], ["As", 3.0, 0.99, 1.72], ["Se", 0.3, -2.0, -3.04], ["As", 1.85, -2.56, 2.0], ["Se", 2.18, 1.29, -2.76], ["Se", -2.28, 1.32, -2.72], ["Se", 0.44, -3.78, 0.39], ["Se", 2.25, 3.02, 0.69], ["Se", -2.11, 3.2, 0.6], ["As", -2.47, -2.71, -1.35], ["As", -2.46, -2.48, 2.0], ["Se", 0.35, -1.68, 3.72], ["Se", -0.22, 2.31, 3.38], ["Se", -4.23, 0.22, -0.01]], "0": [["As", -1.58, 1.28, 1.75], ["As", 0.89, 2.85, -1.25], ["As", 2.98, 1.13, 1.57], ["As", 1.83, -2.44, 1.84], ["As", 1.86, -2.7, -1.47], ["Se", 0.3, -1.85, -3.12], ["Se", 0.47, -3.74, 0.26], ["Se", -1.96, 3.25, 0.51], ["Se", -2.16, 1.45, -2.85], ["Se", 2.17, 1.51, -2.83], ["As", -2.47, -2.6, -1.47], ["As", -2.45, -2.4, 1.86], ["Se", 0.33, -1.56, 3.56], ["Se", 0.0, 2.37, 3.23], ["Se", 2.38, 3.23, 0.54], ["Se", -4.15, 0.34, -0.11]]}}}, "notes": {"on all the methods": ["Charges from +1 to −1 were calculated, in a supercell of 60 atoms whose images lie 10.0 Å apart. There, at one mean-value k-point, away from Γ, VASP relaxed 53 defect structures with PBEsol, and then, with r²SCAN+rVV10, the best at each charge that the defect held. A relaxation stops, often at its first step in the second functional, once it is predicted to gain under 4 meV more in the first or 8 meV in the second (16 after its first step), and that gain is counted. One that runs out of steps may have up to 50 meV left. The size correction (after Kumagai and Oba) uses a static permittivity of 7.4 to 14.9 by axis. Of the structures in PBEsol, 20 began from random distortions on the reported site, at charges of +1, 0 and −1. Where PBEsol left other forms near the best there, the lowest few were relaxed in r²SCAN+rVV10 too. That stage found no clearly lower state that is counted. Each of three sites of Se had its own search through the charges. The numbers here are for the site Se2, on which the defect costs least in r²SCAN+rVV10, to within 0.05 eV, at a charge of 0.", "At a charge of −1 the extra electrons spread widely from each of the search's usual starting structures that settled in PBEsol, whose conduction band lies too low. So four distorted starting structures were relaxed again at a k-point where that band lies 0.16 eV higher. None gave a settled structure with those electrons localised in the gap. A DX centre isn't ruled out.", "The levels on the other sites are only for information, and are from r²SCAN+rVV10's energies in the first supercell, counted from HSE06's valence-band top. On Se3 it costs 0.19 eV less in mid-gap, and has (+1/0) at 1.36 eV; (0/−1) at 1.80 eV. On Se1 it costs 0.06 eV more in mid-gap, and has (+1/0) at 1.20 eV; (0/−1) at 1.48 eV.", "Only the nearest neighbours are listed, so longer bonds may be left out.", "An element's sites are numbered in the order in which the structure lists them.", "Every value leaves out spin–orbit coupling, which in r²SCAN+rVV10 hardly changes the host's gap.", "The host was relaxed with its symmetry kept. On a coarser k-mesh that both codes took, VASP's gap with the supercell's PAW files differs from our DFT code's in HSE06 by −0.006 eV (−0.3%), and in DD-RSH-CAM by +0.011 eV (+0.5%).", "DD-RSH-CAM's share of exact exchange comes from the electronic permittivity in r²SCAN, and wasn't made self-consistent. Fitted to the screening in the random-phase approximation on r²SCAN's bands, its inverse range is 1.20 Å⁻¹.", "The search can still miss a lower structure. In 91 settled defects of a random sample, twelve further random starting structures at each charge that they held lowered the least energy at some Fermi level by over 0.1 eV in 11, in r²SCAN's first supercell. The median of those falls was 0.4 eV (17% of the gap), and the largest 1.9 eV. Counting unstable charges too, 27 of 424 states fell by over 0.1 eV. This record's values include no such further random structures.", "To scale any error here, 0.1 eV is 5% of this crystal's gap in HSE06. The tests and other runs of ours that the methods' notes cite mostly used earlier builds of the programs."], "on r²SCAN+rVV10": ["Aligned by the mean electrostatic potential, HSE06's valence-band top lies 0.25 eV below r²SCAN+rVV10's, and its conduction-band bottom 0.26 eV above r²SCAN+rVV10's, whose gap is 1.48 eV with the supercell's settings. Unless it is said below, a deep level stays put while those edges move, so its depth changes by that edge's shift.", "With r²SCAN+rVV10, VASP also relaxed the states that are stable or nearly so in a larger supercell, of 120 atoms whose images lie 15.7 Å apart, and corrected them likewise. That changed their energies by −0.02 eV at +1, −0.02 eV at 0 and +0.04 eV at −1. In that cell they and the perfect crystal were last relaxed with four k-points in place of one, which by itself changed their energies by up to 0.02 eV, except that a state with a trapped or a widely spread carrier kept one, and takes that change from a state without it. The results include those changes, while the structures and the relaxation that follows a capture are the first cell's. Any other charge takes the change of the nearest one that was repeated. Counting from the valence-band top, the first cell alone gave (+1/0) at 1.08 eV.", "It isn't clear whether one of its orbitals shifts with a band edge from r²SCAN to HSE06, which leaves its acceptor level (between 1.58 and 2.00 eV above the valence-band top) unsettled.", "At a charge of +1, it has 2 As at 2.67 to 3.08 Å, where Se had 2 As at 2.41 to 2.44 Å. At a charge of 0, with one unpaired electron and 52% of the atoms' spin on one As, it has 2 As at 2.68 to 3.24 Å, where Se had 2 As at 2.41 to 2.44 Å, and lies 0.4 Å off the site.", "At a charge of 0 the defect can capture a hole from the valence-band top, which frees 1.08 eV. The atoms then move, by 7.2 amu^½ Å in mass-weighted distance, and give 0.37 eV to phonons, so the emission peaks at 0.71 eV. Of that relaxation, 0.04 eV is the correction for the cell's size, mostly for the ions' polarisation beyond it. The motion and its forces are only those within the cell. By the forces that set off that motion, the phonons' mean energy is 11 meV, and so the Huang–Rhys factor is 33. That makes the band 0.15 eV wide at half its height in the cold, and 0.33 eV at 300 K. The two states' parabolas cross 0.34 eV up, which is the classical barrier to capture without light. Any error in HSE06's gap passes into these energies. Stiff modes rule the phonons' mean energy, so the Huang–Rhys factor is a lower bound. In our tests of an earlier version of this method in GaN, emission peaks were 0.15 to 0.9 eV too low, or 4 to 26% of its gap.", "These numbers aren't settled, and are only for information. With the Fermi level at the valence-band top, the formation energy came out at 3.87 eV at a charge of −1.", "I₂ is taken as no richer than at 1000 K and 1 bar, and all else is at 0 K.", "The chemical potentials rest on energies at 0 K in r²SCAN+rVV10, by our DFT code, of the elements, the host and any competing phases, each relaxed within its symmetry and searched for lower magnetic states in small cells. Those phases were picked from lists of known and predicted crystals by earlier calculations and learned potentials' estimates, so one may have been missed. Unmeasured cells that seem to be only the host with a little of the guest weren't counted."], "on HSE06": ["Our DFT code then relaxed the perfect cell and three of the defect's structures in HSE06, on the same lattice but without dispersion forces. The perfect cell's atoms moved by up to 0.03 Å, which gained 0.11 eV, and the defect's structures were given the same moves beforehand. The valence-band top and the gap of 2.04 eV are HSE06's by our DFT code for the crystal's own cell, whose atoms were relaxed likewise, but on a k-mesh and with its symmetry kept. That widened the gap by 0.04 eV.", "The study in r²SCAN doesn't give −1 as a stable charge. In the hybrid, our test of the orbitals doesn't show the last carriers there to be the band's own. They may still lie largely on the host's atoms, so that charge is less sure.", "At each structure's end our DFT code searched for a lower electronic state, with the net spin free. The atoms were held in that search, so it can miss a state that is lower only once they have moved. For the states that count it found none more than 0.03 eV lower.", "With r²SCAN+rVV10, VASP also relaxed the states that are stable or nearly so in a larger supercell, of 120 atoms whose images lie 15.7 Å apart, and corrected them likewise. That changed their energies by −0.02 eV at +1, −0.02 eV at 0 and +0.04 eV at −1. In that cell they and the perfect crystal were last relaxed with four k-points in place of one, which by itself changed their energies by up to 0.02 eV, except that a state with a trapped or a widely spread carrier kept one, and takes that change from a state without it. HSE06 wasn't run in that cell, and its energies at those charges are given the same changes. Any other charge takes the change of the nearest one that was repeated.", "As the Fermi level rises through the gap, the defect's charge goes from +1 to 0, then −1. (+1/0) lies 1.16 eV above the valence-band top and 0.87 eV below the conduction-band bottom. (0/−1) lies 1.71 eV above the valence-band top and 0.32 eV below the conduction-band bottom.", "Counting from the valence-band top, the study from r²SCAN+rVV10's energies, in HSE06's gap of 2.00 eV on r²SCAN's structure, has (+1/0) at 1.08 eV.", "At a charge of +1, it has 2 As at 2.64 to 3.05 Å, where Se had 2 As at 2.39 to 2.42 Å. At a charge of 0, with one unpaired electron and 50% of the atoms' spin on one As, it has 1 As at 2.65 Å, where Se had 2 As at 2.39 to 2.42 Å (of which 1 As is now 3.24 Å away), and lies 0.4 Å off the site. At a charge of −1, it has 1 As at 2.63 Å, where Se had 2 As at 2.39 to 2.42 Å (of which 1 As is now 3.35 Å away), and lies 0.5 Å off the site.", "The defect's own relaxation in HSE06 gained 0.01 eV at +1, 0.02 eV at 0 and 0.03 eV at −1.", "At a charge of 0 the defect can capture a hole from the valence-band top, which frees 1.16 eV. The atoms then move, by 7.2 amu^½ Å in mass-weighted distance, and give 0.46 eV to phonons, so the emission peaks at 0.71 eV. Of that relaxation, 0.04 eV is the correction for the cell's size, mostly for the ions' polarisation beyond it. The motion and its forces are only those within the cell. By the forces that set off that motion, the phonons' mean energy is 11 meV, and so the Huang–Rhys factor is 41. That makes the band 0.17 eV wide at half its height in the cold, and 0.36 eV at 300 K. The two states' parabolas cross 0.27 eV up, which is the classical barrier to capture without light. Any error in HSE06's gap passes into these energies. Stiff modes rule the phonons' mean energy, so the Huang–Rhys factor is a lower bound. This hybrid's light, as it's calculated here, wasn't checked against measurement."], "on DD-RSH-CAM": ["Our DFT code then relaxed the perfect cell and three of the defect's structures in DD-RSH-CAM, on the same lattice but without dispersion forces. The perfect cell's atoms moved by up to 0.03 Å, which gained 0.12 eV, and the defect's structures were given the same moves beforehand. The valence-band top and the gap of 2.16 eV are DD-RSH-CAM's by our DFT code for the crystal's own cell, whose atoms were relaxed likewise, but on a k-mesh and with its symmetry kept. That widened the gap by 0.04 eV. DD-RSH-CAM's share of exact exchange falls from 100% at short range to 11% at long range, which is the inverse of the crystal's electronic permittivity, and is half way between at 0.4 Å.", "The study in r²SCAN doesn't give −1 as a stable charge. In the hybrid, our test of the orbitals doesn't show the last carriers there to be the band's own. They may still lie largely on the host's atoms, so that charge is less sure.", "At each structure's end our DFT code searched for a lower electronic state, with the net spin free. The atoms were held in that search, so it can miss a state that is lower only once they have moved. For the states that count it found none more than 0.03 eV lower.", "With r²SCAN+rVV10, VASP also relaxed the states that are stable or nearly so in a larger supercell, of 120 atoms whose images lie 15.7 Å apart, and corrected them likewise. That changed their energies by −0.02 eV at +1, −0.02 eV at 0 and +0.04 eV at −1. In that cell they and the perfect crystal were last relaxed with four k-points in place of one, which by itself changed their energies by up to 0.02 eV, except that a state with a trapped or a widely spread carrier kept one, and takes that change from a state without it. DD-RSH-CAM wasn't run in that cell, and its energies at those charges are given the same changes. Any other charge takes the change of the nearest one that was repeated.", "As the Fermi level rises through the gap, the defect's charge goes from +1 to 0, then −1. (+1/0) lies 1.23 eV above the valence-band top and 0.93 eV below the conduction-band bottom. (0/−1) lies 1.77 eV above the valence-band top and 0.39 eV below the conduction-band bottom.", "Counting from the valence-band top, the study from r²SCAN+rVV10's energies, in HSE06's gap of 2.0 eV, has (+1/0) at 1.08 eV. That puts (+1/0) 0.91 eV below HSE06's conduction-band bottom.", "At a charge of +1, it has 2 As at 2.64 to 3.04 Å, where Se had 2 As at 2.39 to 2.42 Å. At a charge of 0, with one unpaired electron and 50% of the atoms' spin on one As, it has 2 As at 2.66 to 3.24 Å, where Se had 2 As at 2.39 to 2.42 Å, and lies 0.4 Å off the site. At a charge of −1, it has 1 As at 2.64 Å, where Se had 2 As at 2.39 to 2.42 Å (of which 1 As is now 3.34 Å away), and lies 0.5 Å off the site.", "The defect's own relaxation in DD-RSH-CAM gained 0.01 eV at +1, 0.02 eV at 0 and 0.03 eV at −1.", "At a charge of 0 the defect can capture a hole from the valence-band top, which frees 1.23 eV. The atoms then move, by 7.2 amu^½ Å in mass-weighted distance, and give 0.44 eV to phonons, so the emission peaks at 0.79 eV. Of that relaxation, 0.04 eV is the correction for the cell's size, mostly for the ions' polarisation beyond it. The motion and its forces are only those within the cell. By the forces that set off that motion, the phonons' mean energy is 11 meV, and so the Huang–Rhys factor is 40. That makes the band 0.17 eV wide at half its height in the cold, and 0.36 eV at 300 K. The two states' parabolas cross 0.35 eV up, which is the classical barrier to capture without light. Any error in DD-RSH-CAM's gap passes into these energies. Stiff modes rule the phonons' mean energy, so the Huang–Rhys factor is a lower bound. This hybrid's light, as it's calculated here, wasn't checked against measurement."]}, "run_times": ["HSE06 single point, with a search for lower states, in our DFT code, 2 runs (60 atoms): 88 to 222 s each on 8 vCPUs (AMD EPYC).", "HSE06 relaxation, with a search for lower states, in our DFT code (60 atoms): 16 s on one H200.", "HSE06 band edges of the host in our DFT code (20 atoms): 18 s on 16 vCPUs (AMD EPYC).", "HSE06 relaxation of the host's own cell in our DFT code (20 atoms): 133 s on 8 vCPUs (Intel Xeon).", "HSE06 band edges of the host in our DFT code (20 atoms): 52 s on 8 vCPUs (AMD EPYC).", "HSE06 relaxation, with a search for lower states, in our DFT code, 3 runs (60 atoms): 325 to 899 s each on 8 vCPUs (AMD EPYC, Intel Xeon).", "DD-RSH-CAM single point, with a search for lower states, in our DFT code, 2 runs (60 atoms): 165 to 384 s each on 8 vCPUs (AMD EPYC).", "DD-RSH-CAM relaxation, with a search for lower states, in our DFT code, 4 runs (60 atoms): 313 to 1,762 s each on 8 vCPUs (AMD EPYC, Intel Xeon).", "DD-RSH-CAM band edges of the host in our DFT code (20 atoms): 24 s on 16 vCPUs (AMD EPYC).", "DD-RSH-CAM relaxation of the host's own cell in our DFT code (20 atoms): 84 s on 8 vCPUs (AMD EPYC).", "DD-RSH-CAM band edges of the host in our DFT code (20 atoms): 127 s on 8 vCPUs (Intel Xeon).", "HSE06 single point of a reference in our DFT code, 2 runs (3 to 4 atoms): 17 s each on 8 vCPUs (AMD EPYC).", "r²SCAN+rVV10 single point, with a search for lower states, in our DFT code, 3 runs (60 atoms): 83 to 198 s each on 8 vCPUs (AMD EPYC, Intel Xeon).", "r²SCAN+rVV10 single point of a reference in our DFT code, 2 runs (3 to 4 atoms): 3 to 4 s each on 8 vCPUs (AMD EPYC).", "G₀W₀ of the host in our DFT code (20 atoms): 68 s on 16 vCPUs (Intel Xeon).", "G₀W₀ of a doped supercell in our DFT code (60 atoms): 177 s on 16 vCPUs (AMD EPYC)."]}